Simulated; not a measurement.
{"formula": "RbPuF5", "space_group": "C2/c", "property": "relaxed structure and formation energy", "method": {"name": "r²SCAN", "program": "dft", "known_error": "On compounds of Pa to Cm in our tests, with or without rVV10, it missed over 50 measured formation enthalpies by 0.07 to 0.08 eV per atom and 147 volumes by 2.2% on average."}, "notes": ["DFT took every step of the relaxation. No distortion of lower symmetry was looked for, except any that an order of spins or orbitals brings, so the crystal may be unstable against one.", "The values with spin–orbit coupling rest on a further run, with no atom moved and the spins started along c. All the others leave it out. With Pa to Cm we haven't tested the coupling's effect on the formation energy against measurement, and it can differ much between functionals and between programs.", "The hull is built from a list of measured and predicted phases of these elements, in the same method. Most of those were relaxed by a learned potential and then loosely by DFT, which in a few left the potential's cell as it was.", "In our tests the cohesive energies of Th to Cm missed by up to 1 eV per atom.", "The density takes Pu's mass number as 244.", "A label such as F1 counts that element's sites, in the structure's order.", "The formation energy is relative to bcc Rb, distorted δ-Pu (not its usual form, antiferromagnetic in r²SCAN, unlike the real metal) and F₂ molecules.", "Our list of phases has no other structure of this formula, so none was compared.", "A partly filled 5f shell has several states in r²SCAN, and a calculation can end in one that is up to 0.1 eV per atom above the lowest, with another gap and another ranking of the magnetic orders.", "The moments on plutonium are the spins alone, without the orbital moment, which opposes the spin and is usually as large or larger. The real moments on plutonium, and their order, may be quite different, or they may vanish.", "Plutonium has no stable isotope, so this crystal is radioactive.", "With spin–orbit coupling a gap in r²SCAN is usually too narrow, so it needn't be nearer the real one than the gap without.", "r²SCAN can choose the wrong magnetic order, or give one to a crystal that really has none."], "caution": "Some of these results are doubtful; see the notes after them.", "values": {"formation_energy_eV_per_atom": -3.609, "energy_above_hull_meV_per_atom": 97, "cohesive_energy_eV_per_atom": 4.81, "band_gap_eV": 1.31, "gap_is_direct": true, "least_direct_gap_eV": 1.31, "density_g_per_cm3": 4.19, "volume_Å3_per_atom": 24.05, "magnetic_order": "ferromagnetic", "kind_of_order_is_decided_in_this_method": false, "net_moment_μB_per_formula_unit": 4.0, "formation_energy_with_spin_orbit_eV_per_atom": -3.628, "band_gap_with_spin_orbit_eV": 1.17, "dimensions_of_bonding": 3, "is_polar": false, "nearest_neighbours_Å": {"Pu–F": 2.1, "Rb–F": 2.76}, "neighbours": {"Rb": "7 F at 2.76 to 3.23 Å [distorted RbF₇ pentagonal bipyramid]", "Pu": "6 F (2 at 2.10, 2 at 2.13 and 2 at 2.28 Å) [PuF₆ octahedron, angles 85 to 95°]", "F1": "2 Pu at 2.28 Å (158° apart) and 1 Rb at 3.23 Å", "F2": "1 Pu at 2.13 Å and 2 Rb at 2.84 and 2.89 Å", "F3": "1 Pu at 2.10 Å and 1 Rb at 2.76 Å"}, "lowest_mixture_of_other_formulas": [{"formula": "Rb2PuF6", "space_group": "Cmcm", "share_of_atoms": 0.514, "formation_energy_eV_per_atom": -3.571, "structure_is_by_analogy": true}, {"formula": "RbPu3F13", "space_group": "Pmc2_1", "share_of_atoms": 0.486, "formation_energy_eV_per_atom": -3.848, "structure_is_by_analogy": true}], "energy_above_that_mixture_meV_per_atom": 97}, "structure": {"cell": {"a": 10.508, "b": 7.776, "c": 8.943, "beta": 112.82}, "sites": [["Rb", "4e", 0, 0.4722, 0.25], ["Pu", "4a", 0, 0, 0], ["F", "4e", 0, 0.0563, 0.25], ["F", "8f", 0.0022, 0.2726, 0.9778], ["F", "8f", 0.2164, -0.004, 0.6098]], "relaxed_in": "r²SCAN", "before_relaxation": {"source": "a calculated one from the Alexandria database", "space_group": "C2/c", "cell": {"a": 10.589, "b": 7.841, "c": 9, "beta": 113.28}, "sites": [["Rb", "4e", 0, 0.4751, 0.25], ["Pu", "4a", 0, 0, 0], ["F", "4e", 0, 0.0441, 0.25], ["F", "8f", 0.0099, 0.2701, 0.9803], ["F", "8f", 0.2154, 0.014, 0.6032]]}}, "notes_on_the_results": {"notes": ["The lowest orders that were compared lie within 1 meV per magnetic atom of each other, so in this method the crystal would order only below about 10 K, if at all, unless other pairs of spins couple more strongly.", "Through its 6 F, Pu shares corners with 2 Pu (Pu–F–Pu 158°). That count leaves out Rb.", "The magnetic order is undecided, since the lowest states are too close to rank with confidence.", "The gap depends on the order: in r²SCAN and on the same k-points, another state, with opposed spins and no net moment, has a gap that is 0.07 eV wider.", "The band gap is direct, at Γ. Both edges of the gap belong to the majority spin. r²SCAN puts the filled 5f levels of plutonium too high and the empty ones too low, so the real gap may be much wider than r²SCAN's, as it was by 1.5 to 2 eV in our tests of three dioxides."]}, "run_times": {"relaxation_and_ground_state": ["The learned potential PET-OMat, first guess at the structure, which DFT may not use (14 atoms): 11 s on 4 vCPUs (AMD EPYC).", "r²SCAN single point, 8 runs (14 atoms, spin-polarised): from 39 s to 3.6 min (both of those: 32 k-points) on 4 vCPUs (AMD EPYC), summing to 11 min.", "r²SCAN single point, 17 runs (spin-polarised): from 30 s (14 atoms, 32 k-points, light settings) to 6.6 min (28 atoms, 72 k-points) on 16 vCPUs, summing to 24 min.", "r²SCAN relaxation, with its SCF unconverged, 2 runs (14 atoms, spin-polarised): 47 s (18 k-points) and 59 s (32 k-points) on 16 vCPUs (AMD EPYC).", "r²SCAN relaxation, 3 runs (14 atoms, spin-polarised): from 2.4 min (32 k-points, 9 steps) to 9.9 min (32 k-points, 12 steps) on 16 vCPUs, summing to 16 min.", "r²SCAN single point with band energies, 2 runs (14 atoms, 144 k-points, spin-polarised): 86 s (bands at 14 k-points) and 87 s (bands at 78 k-points) on 16 vCPUs (AMD EPYC).", "r²SCAN single point with band energies (14 atoms, 18 k-points, bands at 10 k-points, spin-polarised): 67 s on 4 vCPUs (Intel Xeon).", "r²SCAN+SOC single point with band energies, 2 runs (14 atoms, 18 k-points): 4.0 min (bands at 10 k-points) and 15 min (with a search for the band edges over many further k-points) on 16 vCPUs.", "Together these used 18 vCPU-hours."]}}